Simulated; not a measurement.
{"formula": "FeBrO2", "space_group": "P2/c", "property": "lattice thermal conductivity", "of": {"temperature_K": 300}, "method": {"name": "harmonic phonons by finite displacements in r²SCAN+U", "program": "Our DFT code for the forces and phonopy 4.13 for the interpolation, with our own scripts for the force constants and sums", "known_error": "In our tests of r²SCAN, 11 of 136 crystals with a measured structure had an imaginary mode, and in 7 crystals whose lowest mode was at 20i to 73i cm⁻¹, VASP's lay within 9 cm⁻¹ of it."}, "notes": ["Wavevectors q are in the reciprocal axes of the conventional cell.", "The remaining notes are on the crystal's structure and ground state.", "The crystal's structure is within 0.1 Å of space group C2/m.", "In our tests on oxides, the gap in r²SCAN with a U missed measured ones by 0.5 eV on average, and was about as often too wide as too narrow.", "r²SCAN+U can choose the wrong magnetic order, or give one to a crystal that really has none."], "caution": "Some of these results are doubtful; see the notes after them.", "structure": {"cell": {"a": 6.418, "b": 3.264, "c": 5.567, "beta": 114.56}, "sites": [["Fe", "2e", 0, 0.2461, 0.25], ["Br", "2f", 0.5, 0.2511, 0.25], ["O", "4g", 0.1584, 0.253, 0.9885]], "relaxed_in": "r²SCAN+U (U = 2.5 eV on Fe)", "starting_structure": "a calculated one from the Alexandria database"}, "values": {"conductivity_W_per_m_K": null}, "ground_state": {"method": "r²SCAN+U", "program": "our DFT code", "energy_above_hull_meV_per_atom": 258, "magnetic_order": "antiferromagnetic"}, "notes_on_the_results": {"notes": ["No conductivity was calculated, since the Boltzmann equation needs every phonon to be real.", "With so small a gap the electrons are smeared by 0.15 eV, as a metal's are, which can put some of them across it.", "There are imaginary modes at 1 of the 8 wavevectors that were calculated. The lowest calculated mode is 25i cm⁻¹ at q = (0, 1/2, 0). It has 48% of its kinetic energy on Br, 35% on Fe and 17% on O. So the crystal would distort at 0 K, unless zero-point motion prevents it. Heat can make such a structure stable, which harmonic phonons can't show.", "The remaining notes are on the crystal's structure and ground state.", "The crystal's relaxation began in space group R-3m with 4 atoms in the primitive cell, and didn't keep that symmetry."]}, "run_times": {"this_property": ["Our DFT code, r²SCAN+U single point, 78 runs (spin-polarised): from 14 s (16 atoms, 448 k-points) to 13 min (32 atoms, 480 k-points) on 16 vCPUs, summing to 5.3 h.", "phonopy, phonon spectrum and thermal properties from given force constants (8 atoms): 5 s on 4 vCPUs (AMD EPYC).", "phonopy, phonon density of states from given force constants (8 atoms): 4 s on 4 vCPUs (AMD EPYC).", "Together these used 85 vCPU-hours."]}}